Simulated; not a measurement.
{"material": "A free film of θ (C2/m) Al2O3 with (100) faces, 6 layers of cations thick, in a 2×1 cell, at its crystal's own lattice, with 1 × (O replaced by 2 F) on each face of the cell", "series": ["A free film of θ (C2/m) Al2O3 with (100) faces, 6 layers of cations thick, in a 2×1 cell, at its crystal's own lattice, with both faces ended alike. What changes is the ending.", "A free film of θ (C2/m) Al2O3 with (100) faces, 6 layers of cations thick, in a 2×1 cell, at its crystal's own lattice, with n × (O replaced by 2 F) on each face of the cell. What changes is the number n."], "method": "Plane-wave PAW DFT in VASP 6.6.1, with static nuclei and a 600 eV cutoff, on a neutral periodic film of Al24O34F4 with 14 Å of vacuum and a dipole correction. It was cut from the crystal's r²SCAN+rVV10 structure (indexed on a cell of 11.771, 2.904 and 5.610 Å at 90.0°, 104.0° and 90.0°), with a face of 5.807 × 5.610 Å at 90.0°. Energies are on a 2×2 k-mesh that is shifted off Γ. Levels are on a 2×2 one with Γ, which can miss a band's edge, and so are HSE06's energies, as differences from r²SCAN+rVV10's. One-shot HSE06 is HSE06's energy and levels on r²SCAN+rVV10's orbitals, without self-consistency. There is no vibrational energy, substrate or electrode. The learned potential PET-MAD, with an electrostatic term of ours, relaxed 572 arrangements of a face on 2 cuts of the crystal, with the inside held, and then 39 whole films. It also relaxed 1 start made from the forms that like films take at another thickness or strain, in a smaller cell or in a like compound. With steps from PET-MAD, r²SCAN+rVV10 relaxed 4 structures, and this is the lowest that keeps the phase. The others ended +0.09, +0.11 and +0.14 eV from it. No larger cell was searched, and no other phase unless this film or a like one fell into it. Its cations were cut only as they can be in the face's smallest cell. Every atom was free, with no symmetry. The other functionals' values are single points on that structure and on its crystal's. By our own marks, a film keeps its phase if at most a twentieth of its middle layers' bonds break, as few are new, and as vectors they lie within 0.35 Å of the crystal's on average. A bond that moves by over 1.2 Å counts as broken.", "known_errors": ["We have no measured energy for this sort of ending.", "The crystals' ionisation energies in HSE06, one-shot or self-consistent, against 9 from photoemission on oxides and GaN: 7% off on average (our mark is 10%), and 3 are too large in size; the changes between them are 71% off (mark 50%), and 24 of 27 go the right way. This missed our marks.", "A search with twice the effort, from another seed, found a lower form, by over 0.02 J/m², in 3 of 34 films with an ending or moved ions that keep their phase. The largest gain was 0.09 J/m², or 8% of their mean surface energy.", "The records give the forms so found, but a film with no such start may have missed as much.", "In PBEsol, Quantum ESPRESSO's energies for each area differ from VASP's by 1.1% on average, in 82 of our bare films.", "On average over the 27 of our bare Al2O3 films that had both, one-shot HSE06 differs from self-consistent HSE06 by 0.2% in the energy for each area, +0.06 eV (+0.8%) in the ionisation energy and -0.01 eV (-0.2%) in the gap."], "thickness_at_the_crystal's_density_nm": 1.71, "r²SCAN+rVV10_phase": "Of the 52 bonds that its middle has as cut, it has broken 0, and it has made 0 new. As vectors they lie 0.02 Å from the crystal's. The coordination there is 4.9. So it keeps its phase.", "energies": {"about": "The film's energy over that of its crystal and the gases, for the area of its two faces, so it's their mean. The cell takes up 4 HF and gives off 2 H2O, as free molecules at 0 K.", "surface_energy_J_per_m2": {"r²SCAN+rVV10": 0.591, "r²SCAN": 0.404, "PBEsol": 0.428, "LDA": 0.533, "one-shot HSE06": 0.362, "spread_as_percent_of_the_main_value": 39}, "the_compound's_usual_phase": "α (corundum, R-3c)", "the_film's_energy_over_that_phase's_crystal_and_the_gases_meV_per_cation": {"r²SCAN+rVV10": 177.1, "r²SCAN": 123.0, "PBEsol": 167.3, "LDA": 218.0, "one-shot HSE06": 106.5}, "its_own_crystal's_part_of_that_meV_per_cation": {"r²SCAN+rVV10": 76.9, "r²SCAN": 54.6, "PBEsol": 94.7, "LDA": 127.8, "one-shot HSE06": 45.1}, "coverage": "3.07 × (O replaced by 2 F) per nm²", "energy_of_the_change_from_the_bare_film_eV": {"for": "each (O replaced by 2 F)", "r²SCAN+rVV10": -0.828, "r²SCAN": -0.8, "PBEsol": -0.614, "LDA": -0.774, "one-shot HSE06": -0.638, "methods_agree_on_the_sign": "yes"}}, "r²SCAN+rVV10_stress": {"about": "The film's stress beyond its crystal's, as the mean of its two faces. It's positive where a face would shrink, and x is along the cell's first axis.", "surface_stress_N_per_m": {"xx": 0.12, "yy": 3.79, "xy": 0.0}}, "levels_eV": {"the_top's_vacuum_over_the_bottom's": {"r²SCAN+rVV10": 0.0, "r²SCAN": 0.0, "PBEsol": 0.0, "LDA": 0.0}, "about_the_edges": "Against the vacuum beside each face. The film's own edges are its last filled and first empty levels, wherever in the film they lie. The crystal's edges are those of the bulk, placed by the mean potential at the middle layers' cations, so they leave out surface states and confinement.", "the_film's_own_edges": {"r²SCAN+rVV10": {"top": {"ionisation_energy": 8.93, "electron_affinity": 3.83}, "bottom": {"ionisation_energy": 8.93, "electron_affinity": 3.83}, "gap": 5.1}, "one-shot HSE06": {"top": {"ionisation_energy": 9.8, "electron_affinity": 3.65}, "bottom": {"ionisation_energy": 9.8, "electron_affinity": 3.65}, "gap": 6.15}}, "the_crystal's_edges": {"r²SCAN+rVV10": {"top": {"ionisation_energy": 9.29, "electron_affinity": 3.73}, "bottom": {"ionisation_energy": 9.29, "electron_affinity": 3.73}, "gap": 5.56}, "one-shot HSE06": {"top": {"ionisation_energy": 10.13, "electron_affinity": 3.56}, "bottom": {"ionisation_energy": 10.13, "electron_affinity": 3.56}, "gap": 6.57}}, "change_in_the_crystal's_ionisation_energy_from_the_bare_film_as_the_faces'_mean": {"r²SCAN+rVV10": 2.26, "one-shot HSE06": 2.25, "methods_agree_on_the_sign": "yes"}}, "r²SCAN+rVV10_structure": {"about": "Coordinations are Hoppe's effective ones, with their weighted bond lengths. An anion's charge is Bader's, with its hydrogens'. A face's anions are those down to 1.2 Å under its outer layer of cations.", "space_group_within_0.05_A": "P-1", "its_cut_leaves_two_like_faces": true, "the_crystal": {"coordination": 4.9, "bond_A": 1.85, "bader_charge_e": 2.5, "anions": ["8 O on 3 cations at 1.81 Å, -1.66 e", "4 O on 4 cations at 1.93 Å, -1.68 e"]}, "layers_of_cations_from_the_top": {"coordination": [4.4, 4.9, 4.9, 4.9, 4.9, 4.4], "bond_A": [1.819, 1.85, 1.85, 1.85, 1.85, 1.819], "bader_charge_e": [2.51, 2.5, 2.5, 2.5, 2.5, 2.51]}, "spacings_between_them_A": [2.918, 2.843, 2.877, 2.843, 2.918], "their_changes_from_the_crystal's_percent": [1.7, 0.0, 0.3, 0.0, 1.7], "each_face's_anions_and_any_foreign_ones_inside": {"top": ["1 F on 1 cation at 1.69 Å, -0.86 e", "1 F on 2 cations at 1.74 Å, -0.86 e", "1 O on 2 cations at 1.68 Å, -1.61 e", "2 O on 3 cations at 1.84 Å, -1.66 e", "2 O on 4 cations at 1.94 Å, -1.68 e"], "bottom": ["1 F on 1 cation at 1.69 Å, -0.86 e", "1 F on 2 cations at 1.74 Å, -0.86 e", "1 O on 2 cations at 1.68 Å, -1.61 e", "2 O on 3 cations at 1.84 Å, -1.66 e", "2 O on 4 cations at 1.94 Å, -1.68 e"]}, "cell_A": [[5.807, 0.0, 0.0], [0.0, 5.61, 0.0], [0.0, 0.0, 31.2]], "fractional_positions": {"O": "0.4999 0.5055 0.7758; 0.7431 0.1899 0.7197; 0.2568 0.1899 0.7197; 0.7443 0.7405 0.7115; 0.2555 0.7405 0.7115; 0.9999 0.9526 0.6564; 0.4999 0.9554 0.6538; 0.9998 0.4969 0.6512; 0.4998 0.5002 0.6501; 0.2473 0.2136 0.5930; 0.7522 0.2137 0.5930; 0.7510 0.7328 0.5903; 0.2485 0.7328 0.5903; 0.4998 0.4468 0.5330; 0.9995 0.4476 0.5322; 0.5001 0.9946 0.5282; 0.9992 0.9948 0.5280; 0.2500 0.2059 0.4721; 0.7491 0.2061 0.4718; 0.2497 0.7532 0.4678; 0.7494 0.7539 0.4670; 0.0007 0.4678 0.4097; 0.4982 0.4679 0.4097; 0.4970 0.9869 0.4070; 0.0019 0.9870 0.4070; 0.7494 0.7004 0.3499; 0.2494 0.7037 0.3488; 0.7493 0.2453 0.3462; 0.2493 0.2480 0.3436; 0.9937 0.4601 0.2885; 0.5049 0.4601 0.2885; 0.9924 0.0107 0.2803; 0.5061 0.0108 0.2803; 0.7493 0.6952 0.2242", "F": "0.0003 0.9305 0.7739; 0.9999 0.4686 0.7711; 0.2493 0.7319 0.2289; 0.2489 0.2699 0.2261", "Al": "0.7354 0.4748 0.7451; 0.2645 0.4748 0.7451; 0.0000 0.9812 0.7203; 0.4999 0.9847 0.7125; 0.7522 0.7072 0.6502; 0.2474 0.7072 0.6502; 0.9997 0.2199 0.6252; 0.4998 0.2266 0.6233; 0.4997 0.7241 0.5590; 0.9997 0.7236 0.5585; 0.2490 0.2374 0.5335; 0.7503 0.2373 0.5334; 0.4989 0.9635 0.4666; 0.0002 0.9633 0.4665; 0.2495 0.4771 0.4415; 0.7494 0.4766 0.4410; 0.7494 0.9741 0.3767; 0.2495 0.9807 0.3748; 0.4970 0.4934 0.3498; 0.0018 0.4934 0.3498; 0.7493 0.2159 0.2876; 0.2492 0.2195 0.2797; 0.9847 0.7259 0.2549; 0.5138 0.7259 0.2549"}}, "notes_on_the_results": {"doubts": ["The bare film that its change counts from lies on another cut of the crystal, so that change includes rearranging the film from one cut to the other."]}, "run_times": ["a crystal's r²SCAN+rVV10 relaxation in VASP, with steps from PET-MAD (10 atoms): 394 s on 16 vCPUs (Intel Xeon).", "a search of the faces with the learned potential PET-MAD, 6 runs (30 to 62 atoms): 93 to 583 s each on 16 vCPUs (AMD EPYC, Intel Xeon).", "a film's r²SCAN+rVV10 relaxation in VASP, with steps from PET-MAD, 5 runs (30 to 62 atoms): 309 to 1,082 s each on 16 vCPUs (AMD EPYC, Intel Xeon).", "relaxations with the learned potential PET-MAD, 3 runs (30 to 62 atoms): 27 to 32 s each on 8 vCPUs (AMD EPYC, Intel Xeon).", "a film's single points in VASP, in r²SCAN+rVV10, r²SCAN, PBEsol and the LDA, with Bader's charges by critic2, 2 runs (30 to 62 atoms): 259 to 953 s each on 16 vCPUs (AMD EPYC).", "a film's one-shot HSE06 single point in VASP, after one in r²SCAN+rVV10, 2 runs (30 to 62 atoms): 154 to 778 s each on 16 vCPUs (AMD EPYC, Intel Xeon).", "a crystal's single points in VASP, in r²SCAN+rVV10, r²SCAN, PBEsol and the LDA, with Bader's charges by critic2, 2 runs (10 to 20 atoms): 132 to 187 s each on 16 vCPUs (AMD EPYC).", "a crystal's one-shot HSE06 single point in VASP, after one in r²SCAN+rVV10 (20 atoms): 72 s on 16 vCPUs (Intel Xeon).", "a crystal's one-shot HSE06 single point in VASP, after one in r²SCAN+rVV10, 3 runs (10 atoms): 91 to 212 s each on 8 vCPUs (AMD EPYC).", "a crystal's r²SCAN+rVV10 relaxation in VASP, with steps from PET-MAD (10 atoms): 409 s on 8 vCPUs (AMD EPYC).", "a crystal's single points in VASP, in r²SCAN+rVV10, r²SCAN, PBEsol and the LDA, with Bader's charges by critic2, 2 runs (10 atoms): 132 to 185 s each on 8 vCPUs (AMD EPYC).", "a film's HSE06 single point in VASP, after one in r²SCAN+rVV10 (30 atoms): 613 s on 32 vCPUs (AMD EPYC).", "a crystal's HSE06 single point in VASP, after one in r²SCAN+rVV10 (10 atoms): 283 s on 16 vCPUs (AMD EPYC).", "a molecule's r²SCAN+rVV10 relaxation in VASP, and its single points in the other functionals, 2 runs (2 to 3 atoms): 457 to 496 s each on 16 vCPUs (AMD EPYC)."]}